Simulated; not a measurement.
{"formula": "SrZn2Ga2", "space_group": "I4/mmm", "property": "optical response and colour of a metal", "method": {"name": "r²SCAN", "program": "dft", "known_error": "In our tests on 21 metals, its reflectance near 633 nm missed the measured one by 4 percentage points in the median, but by 19 to 28 in copper, TiN and AuAl₂, and in an earlier test by 38 in VN."}, "notes": ["The spectrum is that of independent particles, without local fields or spin–orbit coupling. The free electrons' damping isn't calculated, but taken as 0.1 eV. The transitions between bands are smeared by 0.1 eV, and their lifetimes, which would smooth peaks and dips, are left out.", "A reflectance is a flat surface's at normal incidence, and the colour is that of its mirror reflection in daylight. They and ε are means over polarisations. The film is free-standing and has that mean ε, and the sunlight is AM1.5G. The sphere is far smaller than the wavelength, and a value for a range is a mean over photon energy. The dip is the lowest clear local minimum from 390 to 750 nm, and its place is only rough.", "The lowest plasmon is taken as the first energy at which ε₁ rises through zero with an ε₂ under 2, or under 5 if that zero is sharp. The strongest peak of energy loss can lie far higher. Over 8 eV ε₁ often grazes zero, so the plasmon can be many eV wide, and another zero could have counted. Its energy hasn't been tested against measurement."], "structure": {"cell": {"a": 4.281, "c": 11.012}, "sites": [["Sr", "2a", 0, 0, 0], ["Zn", "4e", 0, 0, 0.3853], ["Ga", "4d", 0, 0.5, 0.25]], "relaxed_in": "r²SCAN", "starting_structure": "a calculated one from the Open Quantum Materials Database"}, "values": {"unscreened_plasma_energy_of_free_electrons_eV": 6.62, "least_unscreened_plasma_energy_over_polarisations_eV": 5.73, "polarisation_of_plasmon_and_onset": "across c", "lowest_plasmon_eV": 12.09, "interband_onset_eV": null, "reflectance_percent": {"450 nm": 50, "550 nm": 57, "633 nm": 68, "650 nm": 70}, "permittivity_at_633_nm": {"ε1": -15, "ε2": 13}, "dip_in_reflectance": {"wavelength_nm": 420, "reflectance_percent": 49}, "interband_ε2": {"0.5 eV": 26, "0.75 eV": 20, "1 eV": 18, "1.25 eV": 24, "1.5 eV": 33, "2 eV": 11, "3 eV": 14, "5 eV": 4.9}, "plasmonic_quality_−ε1/ε2_at_633_nm": 1.2, "colour_CIELAB": {"L*": 81, "a*": 3, "b*": 7, "C*": 8}, "sunlight_absorbed_by_an_opaque_piece_percent": 33, "daylight_through_a_10_nm_film_percent": 35, "width_of_hyperbolic_range_eV": 0.0, "absorption_of_a_small_sphere_in_water_um2_per_um3": {"400 to 700 nm": 18, "700 to 1350 nm": 4.8}, "mean_interband_ε2_from_800_to_2500_nm": 23}, "ground_state": {"method": "r²SCAN", "program": "dft", "energy_above_hull_meV_per_atom": 38, "magnetic_order": "none"}, "notes_on_the_results": {"notes": ["The free electrons' plasma energy is 6.62 eV (7.0 across c and 5.7 along c). The plasmon is given for light polarised across c, where the crystal conducts best. With the transitions between bands, the lowest plasmon lies at 12.09 eV, where that polarisation's ε₁ rises through zero and ε₂, with the free electrons' part, is 0.44.", "Up to 8 eV, the mean ε₂ of the transitions between bands has local peaks of 33 at 1.5 eV and 15 at 3.2 eV. For light polarised across c, the ε₂ of the transitions between bands is already over 1 at 0.3 eV, the lowest energy that is looked at, so no onset is given. A clear window, in which it stays under 1 just above the plasmon, is looked for only where the plasmon lies under 5 eV.", "At 633 nm, by axis, ε is −21 + 16i across c and −2.8 + 6.6i along c. Depending on the polarisation, it reflects 79% across c and 47% along c, a contrast of 32 points.", "The absorption of a small sphere of it in water has no strong, clear peak between 0.5 and 5 eV, but rises to 104 μm² per μm³ by 5 eV. The sphere's plasmon needs ε₁ near −3.5 and a small ε₂.", "From 2.07 eV to 3.25 eV, ε₁ is negative for one polarisation and positive for another. But to count as hyperbolic it has to be larger in size than ε₂ in both, and no such range is 0.05 eV wide. Within that stretch it comes nearest at 2.32 eV, where ε is −10 + 11i across c and 5.3 + 9.2i along c.", "The remaining notes are on the crystal's structure and ground state.", "The crystal lies 38 meV per atom above another structure of this formula, one built by analogy with a form of SrCd₂Ga₂, in space group I4/mmm too but with its atoms arranged differently."]}, "run_times": {"this_property": ["r²SCAN single point with independent-particle optics (5 atoms, 576 k-points, 35 empty bands): 3.2 min on 4 vCPUs (AMD EPYC)."]}}